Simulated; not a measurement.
{"formula": "Ba4Al3Ge", "space_group": "Pmm2", "property": "magnetic ground state among collinear orders", "method": {"name": "r²SCAN", "program": "dft", "known_error": "On metals with no moment on V to Ni or in an f shell in our tests, it told rightly whether a magnet has a net moment or is an antiferromagnet in 4 of 7, gave moments to 7 of 18 that have no magnetic order, and made weak magnets' moments several times too large. Its competing phases and elements may have used any of our builds. Put on one zero, their energies agreed within 0.13 meV per atom in nine of ten, but about one magnetic run in fifty ended in another state."}, "notes": ["The moments are spins alone, and a site's is that within a sphere whose radius is about 0.4 of its atom's shortest bond.", "A label such as Al1 counts that element's sites, in the structure's order."], "caution": "Some of these results are doubtful; see the notes after them.", "structure": {"cell": {"a": 4.528, "b": 5.033, "c": 12.971}, "sites": [["Ba", "1a", 0, 0, 0], ["Ba", "1b", 0, 0.5, 0.4925], ["Ba", "1c", 0.5, 0, 0.2681], ["Ba", "1d", 0.5, 0.5, 0.7895], ["Al", "1a", 0, 0, 0.6967], ["Al", "1b", 0, 0.5, 0.1889], ["Al", "1c", 0.5, 0, 0.5849], ["Ge", "1d", 0.5, 0.5, 0.0736]], "relaxed_in": "r²SCAN", "starting_structure": "a calculated one from the Alexandria database"}, "values": {"magnetic_order": "antiferromagnetic", "kind_of_order_is_decided_in_this_method": true, "net_moment_μB_per_formula_unit": 0.0, "site_moments_μB": {"Al1": [0.1, -0.1], "Al2": [0.11, -0.11], "Al3": [0.1, -0.1]}, "list_of_orders": [{"order": "the ground state's order", "energy_meV_per_magnetic_atom": -12.2}, {"order": "parallel spins", "energy_meV_per_magnetic_atom": -2.5}, {"order": "no moments", "energy_meV_per_magnetic_atom": 20}]}, "ground_state": {"method": "r²SCAN", "program": "dft", "energy_above_hull_meV_per_atom": 79}, "notes_on_the_results": {"notes": ["By their coarse meshes of k-points, the list's energies can be several meV off.", "Spins are opposed in all of the Al1–Al3 pairs at 2.69 Å. The spins form (210) layers 1.0 Å apart, two up and two down. Only some starts reach its moments, and DFT often gives such a metal moments that the real one lacks, so this one's may not be real.", "This is the lowest state found from seven collinear starts. The list's distances and energies, per Al, are from rougher runs with fewer k-points, on the structure relaxed from parallel spins. With the two compared states relaxed and with the full k-points, this state lies 15.1 meV per Al below the state that is the list's zero."]}}